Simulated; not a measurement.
{"what": "The passage of one Sc atom through graphene with a divacancy.", "series": ["Metals through graphene with a divacancy (the metal changes)", "Sc through openings in graphene (the opening changes)", "Sc through sheets with a divacancy (the sheet changes)"], "method": "Plane-wave PAW DFT in our DFT code, with a smooth cutoff about 390 eV, Gaussian smearing of 0.05 eV, a dipole correction and a search for lower electronic states at each minimum and top. Structures, and every value that names no other method, are from r²SCAN+rVV10 on a shifted 2×2 k-mesh, at its own lattice constant. The values of HSE06+rVV10, rev-vdW-DF2, RPBE are single points at those structures, and not their own minima or saddles. HSE06's rVV10 has our DFT code's own fitted damping. RPBE has no dispersion. Each value under energies includes the change that r²SCAN+rVV10 gave on a shifted 4×4 k-mesh. The periodic cell is neutral, with one guest, and the sheet free-standing, with no substrate, metal film or field. Energies are static, with no zero-point or thermal terms, and with collinear spin and no spin–orbit coupling.", "search": "The learned potential PET-MAD-S 1.6 proposed the structures: it dropped the atom on up to ten spots of each face (or of one, where they're alike) and put it at 16 random places in the sheet, all within 2.5 Å of the defect's middle, and relaxed 11 ways through, of which 1 had its minima relaxed in DFT. The minima and tops given here were then relaxed in r²SCAN+rVV10, with every atom free and the cell fixed, the tops by a climbing elastic band. The atom was also dropped into the widest channel in r²SCAN+rVV10 itself. The path is the lowest over all those hops, which may be joined through copies by symmetry. Hops that looked far lower than the highest weren't climbed. No path was tried on which the atom stays behind in place of one of the sheet's, so a lower route may exist. The landings and the path were chosen on the coarser k-mesh. In choosing the deepest minimum, one more within 0.15 eV of the lowest was also compared on the finer one.", "lab_check": "The barriers are unchecked, as we found no measured one for a metal's passage through a known opening. Against related measurements, mostly on supported sheets or bulk crystals, r²SCAN+rVV10 missed two of our marks. Taking a top under the free atom's energy plus 0.3 eV as passable, it gave 4 of 5 reported outcomes (3 of them inferred with DFT's help), but not the only one that was blocked, Au at bilayer silica. For K on graphene it gave a binding 46% (0.46 eV) stronger, and a height just over 7% lower, than those on graphite, against marks of 25% and 7%. It met our marks on 6 bond lengths in graphene's holes (1.2% off on average; 4 are EXAFS fits of N-doped carbon powders) and on adatoms' sites and magnetism (5 of 6 right, but not Co's site).", "known_errors": "The search can miss a lower path or minimum. A second one, with other random starts and twice the effort, moved 5 of 58 random cases' barriers by over 0.1 eV: one down by 0.4 eV (53%), and four up by 8 to 14%. Another learned potential led DFT to a barrier over 0.1 eV lower in 2 of 27 (by 4 to 5%), and to such a deeper minimum in 1 of 28 (by 7% of its binding). Cells about twice as large moved 10 barriers by 0.05 eV on average (1.5% of their mean, but 45% of the smallest), and their binding energies by up to 7%, though the cases that depend most on the k-mesh weren't among them. In 4 cases VASP, on the same structures, differed by up to 0.02 eV in the barrier (at most 8%) and up to 0.13 eV in the binding energy (29% of that one).", "definitions": "A minimum counts if the guest has pulled none of the sheet's atoms from its place and lies within 3.3 Å of the defect's axis, or else only where no other was found. A landing is the lowest such one that an atom dropped from that side relaxed into, which can lie within the sheet, or at which the proposed paths stopped at over 0.5 Å from the middle on that side, if the way from there has the same top. A barrier is the path's top over that landing, so it leaves out the energy to get away again afterwards. The binding energy is the free atom's and the empty sheet's, less that of the deepest minimum that counts, which needn't lie on the path. A height is over the sheet's middle plane, as that lies about the atom. The solid metal is hcp Sc.", "empty_sheet": {"cell": "C70", "unstrained_lattice_constant_A": 2.455, "faces_are_alike": true, "widest_straight_channel_radius_to_the_nuclei_A": 1.77, "buckling_A": 0.01, "cell_moment_muB": {"r²SCAN+rVV10": 0.0, "HSE06+rVV10": 0.0, "rev-vdW-DF2": 0.0, "RPBE": 0.0}, "work_function_of_the_upper_face_eV": 4.47, "about": "This is the lowest form that was found from starts near the plain cut. One whose atoms have hopped to other sites could be lower.", "largest_move_as_the_opening_relaxed_A": 0.34}, "free_atom_moment_muB": {"r²SCAN+rVV10": 1.0, "HSE06+rVV10": 1.0, "rev-vdW-DF2": 1.0, "RPBE": 1.0}, "outcome": "In r²SCAN+rVV10 the opening holds the atom 4.3 eV more tightly than the perfect sheet does, so getting away costs more than passing.", "energies": {"barrier_from_above_eV": {"r²SCAN+rVV10": 1.08, "HSE06+rVV10": 1.1, "rev-vdW-DF2": 1.08, "RPBE": 1.08}, "binding_energy_eV": {"r²SCAN+rVV10": 5.89, "HSE06+rVV10": 5.66, "rev-vdW-DF2": 5.28, "RPBE": 4.41}, "top_over_the_free_atom_eV": {"r²SCAN+rVV10": -4.81, "HSE06+rVV10": -4.56, "rev-vdW-DF2": -4.2, "RPBE": -3.33}, "deepest_minimum_over_the_solid_metal_eV": {"r²SCAN+rVV10": -1.69}, "top_over_the_solid_metal_eV": {"r²SCAN+rVV10": -0.61}, "deepest_minimum_over_an_adatom_on_the_perfect_sheet_eV": {"r²SCAN+rVV10": -4.33, "HSE06+rVV10": -4.46, "rev-vdW-DF2": -3.73, "RPBE": -3.55}, "top_over_an_adatom_on_the_perfect_sheet_eV": {"r²SCAN+rVV10": -3.25, "HSE06+rVV10": -3.36, "rev-vdW-DF2": -2.66, "RPBE": -2.47}}, "agreement": {"barrier_from_above": "The 4 functionals span 0.02 eV (2% of r²SCAN+rVV10's value), and agree on the sign.", "binding_energy": "The 4 functionals span 1.48 eV (25% of r²SCAN+rVV10's value), and agree on the sign.", "top_over_the_free_atom": "The 4 functionals span 1.48 eV (31% of r²SCAN+rVV10's value), and agree on the sign."}, "rates": {"about": "log₁₀ of the passages a second of an atom at the upper landing, by Arrhenius's law with an assumed, and not calculated, attempt frequency of 10¹³ per second. It leaves out getting away on the far side, and the atom's leaving by easier ways.", "at_100_C": {"r²SCAN+rVV10": -1.6, "HSE06+rVV10": -1.9, "rev-vdW-DF2": -1.6, "RPBE": -1.6, "spread_in_decades": 0.3}, "at_400_C": {"r²SCAN+rVV10": 4.9, "HSE06+rVV10": 4.8, "rev-vdW-DF2": 4.9, "RPBE": 4.9, "spread_in_decades": 0.1}}, "landing_from_above": {"height_A": 1.14, "nearest_neighbours_A": {"C": [2.11, 2.11, 2.26, 2.26]}, "guest_hirshfeld_moment_muB": 0.14, "guest_bader_charge_e": 1.71, "sheet_bonds_opened": ["C–C from 1.81 to 2.62 Å", "C–C from 1.81 to 2.56 Å"], "largest_move_of_a_sheet_atom_A": 0.58, "cell_moment_muB": {"r²SCAN+rVV10": 1.0, "HSE06+rVV10": 1.0, "rev-vdW-DF2": 1.0, "RPBE": 1.0}, "work_function_of_the_upper_face_eV": 3.75}, "top_of_the_path": {"height_A": -0.0, "nearest_neighbours_A": {"C": [2.06, 2.06, 2.1, 2.1, 2.62, 2.62, 2.64, 2.64]}, "guest_hirshfeld_moment_muB": 0.08, "guest_bader_charge_e": 1.82, "sheet_bonds_opened": ["C–C from 1.81 to 2.95 Å", "C–C from 1.81 to 2.75 Å"], "largest_move_of_a_sheet_atom_A": 0.78, "cell_moment_muB": {"r²SCAN+rVV10": 1.0, "HSE06+rVV10": 1.0, "rev-vdW-DF2": 1.0, "RPBE": 1.0}, "work_function_of_the_upper_face_eV": 4.51, "energy_of_bending_the_sheet_alone_eV": 3.45}, "path": {"about": "From above to below, in r²SCAN+rVV10, without the finer mesh. Energies count from the landing from above, and the images' include the smearing's entropy.", "steps": [{"minimum_eV": 0.0, "height_A": 1.14, "nearest_neighbours_A": {"C": [2.11, 2.11, 2.26, 2.26]}}, {"hop": "climbed", "top_eV": 1.07, "images_height_A": [1.14, 1.04, -0.0, -1.03, -1.14], "images_eV": [0.0, 0.07, 1.07, 0.09, 0.0], "images_cell_moment_muB": [1.0, 1.0, 1.0, 1.0, 1.0]}, {"minimum_eV": 0.0, "height_A": -1.14, "nearest_neighbours_A": {"C": [2.11, 2.11, 2.26, 2.26]}}], "crosses_this_far_from_the_axis_A": 0.1, "higher_paths_tops_eV": [1.1]}, "structures": {"about": "Cartesian positions in Å, from r²SCAN+rVV10, of the guest and of 24 of the sheet's atoms about its way.", "cell": [[14.728, 0.0, 0.0], [-7.364, 12.755, 0.0], [0.0, 0.0, 14.0]], "empty": ["C -1.94 2.46 0.00", "C -0.87 1.54 0.00", "C -1.89 3.87 0.00", "C 1.89 -3.87 0.01", "C 0.87 -1.54 0.00", "C 1.94 -2.46 0.00", "C 1.77 0.02 0.00", "C 3.10 -0.45 0.00", "C 0.43 2.20 0.00", "C 1.69 1.48 0.00", "C -0.64 4.52 0.00", "C 0.53 3.72 0.00", "C 3.20 -1.84 0.01", "C 4.29 0.30 0.00", "C 2.95 2.32 0.00", "C -4.29 -0.30 0.00", "C -4.23 -1.71 0.00", "C -2.95 -2.32 0.00", "C -3.10 0.45 0.00", "C -1.77 -0.02 0.00", "C -3.20 1.84 0.00", "C -0.53 -3.72 0.00", "C -1.69 -1.48 0.00", "C -0.43 -2.20 0.00"], "landing_from_above": ["Sc -0.06 0.05 1.33", "C -1.81 2.50 0.23", "C -0.58 1.85 0.37", "C -1.84 3.91 0.06", "C 1.84 -3.90 0.02", "C 0.60 -1.82 0.24", "C 1.83 -2.48 0.11", "C 1.88 0.39 0.22", "C 3.06 -0.34 0.10", "C 0.61 2.53 0.16", "C 1.86 1.78 0.13", "C -0.61 4.62 -0.02", "C 0.62 3.93 -0.01", "C 3.07 -1.77 0.08", "C 4.30 0.36 0.01", "C 3.08 2.49 0.01", "C -4.30 -0.36 0.06", "C -4.31 -1.78 -0.01", "C -3.10 -2.50 0.00", "C -3.07 0.32 0.25", "C -1.89 -0.42 0.40", "C -3.06 1.76 0.23", "C -0.62 -3.92 0.02", "C -1.89 -1.80 0.18", "C -0.62 -2.50 0.15"], "top_of_the_path": ["Sc -0.08 0.04 0.00", "C -1.86 2.51 -0.28", "C -0.66 1.90 -0.66", "C -1.85 3.92 -0.18", "C 1.86 -3.92 0.18", "C 0.65 -1.88 0.44", "C 1.86 -2.51 0.21", "C 1.95 0.38 -0.44", "C 3.10 -0.36 -0.21", "C 0.59 2.52 -0.52", "C 1.87 1.77 -0.46", "C -0.62 4.62 -0.21", "C 0.62 3.92 -0.29", "C 3.08 -1.78 0.00", "C 4.33 0.35 -0.18", "C 3.09 2.50 -0.28", "C -4.32 -0.35 0.18", "C -4.31 -1.78 0.21", "C -3.09 -2.50 0.29", "C -3.10 0.36 0.27", "C -1.98 -0.38 0.66", "C -3.07 1.77 0.00", "C -0.62 -3.92 0.28", "C -1.89 -1.77 0.52", "C -0.60 -2.50 0.46"]}, "run_times": ["relaxation with r²SCAN+rVV10 in our DFT code (2 atoms): 4 s on 8 vCPUs (AMD EPYC).", "starting structures, relaxed by the learned potential PET-MAD-S 1.6 (70 atoms): 71 s on 4 vCPUs (AMD EPYC).", "r²SCAN+rVV10 relaxations in our DFT code, with searches for lower electronic states, 21 runs (70 to 71 atoms): 85 to 175 s each on 16 vCPUs (AMD EPYC).", "a search for resting places and paths, by the learned potential PET-MAD-S 1.6 (71 atoms): 448 s on 8 vCPUs (Intel Xeon).", "r²SCAN+rVV10 climbing elastic band in our DFT code, with a search for lower electronic states at its top, 3 runs (71 atoms): 463 to 766 s each on 16 vCPUs (AMD EPYC, Intel Xeon).", "single points in our DFT code, with searches for lower electronic states, by r²SCAN+rVV10, rev-vdW-DF2, RPBE, 5 runs (1 to 71 atoms): 55 to 654 s each on 16 vCPUs (AMD EPYC, Intel Xeon, Intel Xeon 6975P-C).", "HSE06+rVV10 single point in our DFT code, started from r²SCAN+rVV10's, with searches for lower electronic states, 4 runs (1 to 71 atoms): 20 to 30 s each on one H200.", "single points in our DFT code, with searches for lower electronic states, by r²SCAN+rVV10 (70 atoms): 142 s on 16 vCPUs (AMD EPYC).", "r²SCAN+rVV10 relaxation of the solid metal in our DFT code (2 atoms): 44 s on 8 vCPUs (AMD EPYC)."]}